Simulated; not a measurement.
{"formula": "SrIrIn3", "space_group": "P2_1/m", "property": "electric field gradients and quadrupole couplings", "method": {"name": "r²SCAN", "program": "dft", "known_error": "These runs use's own PAW data, which differ from the ground state's."}, "notes": ["The gradients are for atoms at rest. Vzz is the tensor's principal value of largest size. A coupling is the size of eQVzz/h, for the isotope's tabulated quadrupole moment Q (Stone, IAEA, INDC(NDS)-0833, 2021). A site's number counts its element's sites in the structure's order.", "Spin–orbit coupling is left out, which can move the gradients at and beside Ir and In. In our tests it moved some heavy elements' by next to nothing, and Bi's in Bi₂Se₃ by over half."], "caution": "Some of these results are doubtful; see the notes after them.", "values": {"sites": {"Sr": {"Vzz_1e21_V_per_m2": 5.34, "asymmetry": 0.3, "isotope": "87Sr", "quadrupole_coupling_size_MHz": 39.4, "highest_NQR_line_MHz": 6.52}, "Ir": {"Vzz_1e21_V_per_m2": 6.24, "asymmetry": 0.13, "Vzz_axis": "towards a neighbouring In", "isotope": "191Ir", "quadrupole_coupling_size_MHz": 123, "highest_NQR_line_MHz": 61.7}, "In1": {"Vzz_1e21_V_per_m2": -19.9, "asymmetry": 0.26, "isotope": "115In", "quadrupole_coupling_size_MHz": 371, "highest_NQR_line_MHz": 61.5}, "In2": {"Vzz_1e21_V_per_m2": 13.1, "asymmetry": 0.39, "isotope": "115In", "quadrupole_coupling_size_MHz": 244, "highest_NQR_line_MHz": 40.2}, "In3": {"Vzz_1e21_V_per_m2": -9.35, "asymmetry": 0.94, "isotope": "115In", "quadrupole_coupling_size_MHz": 174, "highest_NQR_line_MHz": 26.9}}}, "structure": {"cell": {"a": 7.495, "b": 4.492, "c": 7.68, "beta": 105.74}, "sites": [["Sr", "2e", 0.206, 0.25, 0.179], ["Ir", "2e", 0.454, 0.25, 0.736], ["In", "2e", 0.0828, 0.25, 0.6544], ["In", "2e", 0.6475, 0.25, 0.4831], ["In", "2e", 0.6531, 0.25, 0.0895]], "relaxed_in": "r²SCAN", "starting_structure": "a calculated one from the Alexandria database"}, "ground_state": {"method": "r²SCAN", "program": "dft", "energy_above_hull_meV_per_atom": 49, "magnetic_order": "none"}, "notes_on_the_results": {"notes": ["By Löwdin's projections in the DFT code, Ir's d orbitals hold 8.25 electrons, and dxy + dx²−y² − (dxz + dyz)/2 − dz² is +0.05, with z along the axis of Vzz. These counts move charge from anions to cations, so they compare only between sites with like neighbours, and to about 0.03 electron. A positive imbalance makes Vzz more positive, but uneven p orbitals, which aren't counted, often outweigh it.", "The gradient at Ir is less sure than the known error says.", "At Sr, In1, In2 and In3, a coarser mesh of k-points may change the gradient by up to a quarter, or by 0.04 × 10²¹ V/m² where it is small.", "Where the asymmetry is near 1, Vzz's sign and axis say little.", "The remaining notes are on the crystal's structure and ground state.", "Another structure of this formula, one from Alexandria in space group Pnma, lies 30 meV per atom below the crystal."]}, "run_times": {"this_property": ["r²SCAN single point with electric field gradients (10 atoms, 1,584 k-points): 39 s on 16 vCPUs (Intel Xeon).", "r²SCAN single point with electric field gradients on a coarser k-mesh as a check (10 atoms, 770 k-points): 2.6 min on 4 vCPUs (Intel Xeon).", "r²SCAN single point (10 atoms, 336 k-points): 19 s on 16 vCPUs (Intel Xeon).", "Together these used 26 vCPU-minutes."]}}